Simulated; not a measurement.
{"formula": "AgHfGe2O7", "space_group": "C2", "property": "spontaneous polarisation and its reversal", "method": {"name": "r²SCAN, with a search for a non-polar structure from which the Berry phase could be followed, at 0 K", "program": "The DFT code, with our own scripts for that search", "known_error": "The error of these figures isn't known, since our tests against measurement counted no such run."}, "notes": ["Of four far references that were found, DFT was given only the two that a learned potential, PET-OMat, chose after relaxing each itself. No value here is the potential's.", "References were sought only in the cell of the crystal's magnetic order. An antipolar order that needs a larger cell wasn't tried, and could lie far lower, even below the crystal.", "The values leave out spin–orbit coupling.", "The remaining notes are on the crystal's structure and ground state.", "r²SCAN can choose the wrong magnetic order, or give one to a crystal that really has none."], "caution": "Some of these results are doubtful; see the notes after them.", "structure": {"cell": {"a": 6.938, "b": 8.704, "c": 4.951, "beta": 103.75}, "sites": [["Ag", "2a", 0, 0, 0], ["Hf", "2a", 0, 0.6175, 0], ["Ge", "4c", 0.2094, 0.2885, 0.4142], ["O", "2b", 0, 0.2089, 0.5], ["O", "4c", 0.107, 0.8026, 0.2749], ["O", "4c", 0.164, 0.4654, 0.2548], ["O", "4c", 0.2449, 0.6479, 0.8193]], "relaxed_in": "r²SCAN", "starting_structure": "a calculated one from the Open Quantum Materials Database"}, "values": {"spontaneous_polarisation_μC_per_cm2": null, "switching_barrier_upper_bound_meV_per_atom": null, "polar_well_depth_upper_bound_meV_per_atom": null, "ideal_switching_field_upper_bound_MV_per_cm": null}, "ground_state": {"method": "r²SCAN", "program": "dft", "energy_above_hull_meV_per_atom": 65, "magnetic_order": "antiferromagnetic"}, "notes_on_the_results": {"notes": ["No polarisation or barrier is given. The reference is a non-polar structure halfway to the reversed crystal, but it came out with no gap, or one under 0.15 eV, which in a magnet may be a failing of the calculation. Each atom is taken straight to a nearby place of its kind in the reversed copy, so routes on which a group turns far, and most on which layers slide, aren't tried.", "Relaxed with its symmetry held, the reference has space group C2/m, and came out 426 meV per atom above the crystal.", "With its own axes and origin, it has a = 7.615 Å, b = 6.568 Å, c = 5.073 Å and beta = 92.16°, with Ag at 2a (0, 0, 0), Hf at 2b (0, 0.5, 0), Ge at 4f (0.25, 0.25, 0.5), O at 2c (0, 0, 0.5), O at 4i (0.3413, 0, 0.3529) and O at 8j (0.1464, 0.2897, 0.194).", "The reference lies so high that it says little of how firmly the crystal is polar, and no depth is given for the polar well.", "The search went on to far references, which take a large shear, or a shift of over 1.2 Å for some atom or 0.56 Å as a root mean square. Their paths' values are printed only for comparison, since a real crystal may well not switch by so long a route.", "A far one, in space group P-1, lies 342 meV per atom above the crystal. Its unrelaxed path's barrier is 440 meV per atom, and it carries 111 μC/cm².", "A far one, in space group P-1, lies 188 meV per atom above the crystal. It gives no polarisation, since the moments change on the way to it.", "The remaining notes are on the crystal's structure and ground state.", "Without a U, the gap in r²SCAN of a compound with moments on an open d shell can be several times too narrow."]}, "run_times": {"this_property": ["r²SCAN relaxation, 7 runs (22 atoms, spin-polarised): from 28 s (72 k-points, 2 steps) to 66 s (72 k-points, 15 steps) on 16 vCPUs (AMD EPYC), summing to 5.4 min.", "r²SCAN single point, 3 runs (22 atoms, spin-polarised): from 27 s (350 k-points) to 37 s (140 k-points) on 16 vCPUs (AMD EPYC), summing to 98 s.", "The learned potential PET-OMat, screening of polarisation-switching paths (22 atoms, 4 paths): 85 s on 4 vCPUs (AMD EPYC).", "r²SCAN single point with band energies, 6 runs (22 atoms, spin-polarised): from 23 s (160 k-points, bands at 15 k-points) to 66 s (140 k-points, bands at 240 k-points) on 16 vCPUs (AMD EPYC), summing to 4.4 min.", "r²SCAN single point with Berry-phase polarisation, 22 runs (22 atoms, spin-polarised): from 16 s to 31 s (both of those: 60 k-points) on 16 vCPUs (AMD EPYC), summing to 8.7 min.", "Together these used 5.5 vCPU-hours."]}}